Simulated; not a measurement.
{"formula": "Ag2PbNpBr8", "space_group": "P-1", "property": "refractive index and optical absorption", "method": {"name": "r²SCAN+rVV10 by independent particles, moved to HSE06's gap, without excitons, local fields, phonons or spin–orbit coupling", "program": "dft", "known_error": "We have no test on magnets, and in our tests on 54 other crystals with direct gaps over 1.2 eV, it missed the refractive index measured below the gap by 3% on average."}, "notes": ["Spin–orbit coupling, which is left out, splits a partly filled f shell, and may change the gap and this spectrum markedly.", "The onsets share the error of HSE06's gap. We have no test on such magnets, and in our tests on four magnetic dioxides of actinides HSE06 missed the measured gap by 0.3 eV on average.", "Coordinates of k are in the reciprocal axes of the conventional cell.", "The remaining notes are on the crystal's structure and ground state.", "A partly filled 5f shell has several states in r²SCAN, and a calculation can end in one that is up to 0.1 eV per atom above the lowest, with another gap and another ranking of the magnetic orders.", "The ground state's moments on neptunium are the spins alone, without the orbital moments that spin–orbit coupling brings. The real moments on neptunium, and their order, may be quite different, or they may vanish.", "r²SCAN puts the filled 5f levels of neptunium too high and the empty ones too low, so the real gap may be much wider than r²SCAN's, as it was by 1.5 to 2 eV in our tests of three dioxides.", "r²SCAN+rVV10 can choose the wrong magnetic order, or give one to a crystal that really has none."], "caution": "Some of these results are doubtful; see the notes after them.", "structure": {"cell": {"a": 6.802, "b": 6.818, "c": 8.773, "alpha": 71.33, "beta": 89.8, "gamma": 78.95}, "sites": [["Ag", "2i", 0.502, 0.2936, 0.1919], ["Pb", "1a", 0, 0, 0], ["Np", "1b", 0, 0, 0.5], ["Br", "2i", 0.083, 0.2768, 0.2016], ["Br", "2i", 0.1319, 0.233, 0.6703], ["Br", "2i", 0.3762, 0.7605, 0.514], ["Br", "2i", 0.4133, 0.7415, 0.0884]], "relaxed_in": "r²SCAN+rVV10", "starting_structure": "a calculated one from the Alexandria database"}, "values": {"refractive_index_at_long_wavelengths": 2.1, "electronic_permittivity": 4.41, "refractive_index_at_589_nm": 2.26, "refractive_index_at_589_nm_by_polarisation": {"at 30° from b": 2.13, "at 19° from c": 2.25, "at 39° from a": 2.41}, "birefringence_at_long_wavelengths": 0.145, "birefringence_at_589_nm": 0.281, "abbe_number": null, "onset_of_direct_absorption_at_1_per_μm_eV": 2.03, "onset_above_band_gap_eV": 0.24, "onset_of_direct_absorption_at_10_per_μm_eV": 4.26, "direct_absorption_at_589_nm_per_μm": 1.6, "efficiency_of_an_ideal_solar_cell_0.5_μm_thick_by_direct_absorption_percent": 19.5}, "ground_state": {"method": "r²SCAN+rVV10", "program": "dft", "energy_above_hull_meV_per_atom": 29, "magnetic_order": "ferromagnetic", "kind_of_order_is_decided_in_this_method": false}, "notes_on_the_results": {"notes": ["Every transition is moved up by 0.96 eV, which makes the least direct gap 1.81 eV, as in HSE06. The band gap in HSE06 is 1.79 eV, and without phonons nothing is absorbed between the two.", "The transition across r²SCAN+rVV10's least direct gap, at the zone-boundary point k = (0.5, 0, −0.5), is forbidden or nearly so: its Kane energy 2|p|²/m is under 0.01 eV. The first transition at that point whose mean Kane energy is 1 eV or more lies 2.23 eV higher.", "Some polarisation reaches 1 per μm at 1.93 eV, and at 2.36 eV all of them do, a spread of 0.42 eV. The first polarisation lies at 33° from a and the last at 32° from c, 75° apart.", "Up to 9 eV, the mean ε₂, smoothed by 0.1 eV, has a peak of 5.4 at 6.1 eV.", "Light of 589 nm lies above the direct gap, so the index there is the real part of a complex one, which we haven't tested and which can change fast with the wavelength. The mean index rises by 0.0284 from 656 to 486 nm, for an Abbe number of 44.5, which doesn't count, since the crystal absorbs at or near those wavelengths.", "Sunlight (AM1.5G) offers 19.9 mA/cm² above the band gap of 1.79 eV, of which a film 500 nm thick on a mirror, with no reflection at its front, absorbs 14.3. With only the radiative loss of a perfect absorber with that gap, a film's efficiency would be 19.5%. That is as uncertain as the absorption near the edge.", "The shift exceeds the gap that it corrects, so the strength of the absorption near the edge is uncertain. Where that absorption is strong, the index is uncertain too, even at long wavelengths. In a magnet one shift for all transitions is crude, and those within an ion's own shell, which colour many such crystals, are missing. With Pb and Np, spin–orbit coupling could lower the edge by anything from almost nothing to about 1.2 eV, and no value from this spectrum is corrected for that. If p, d or f levels of Pb and Np form a band edge, spin–orbit coupling mixes them, which can brighten a weak or forbidden transition, though not one that parity forbids, and can shrink the spread between polarisations. r²SCAN+rVV10 misplaces the f levels of Np, so the transitions from or to them are unreliable.", "The remaining notes are on the crystal's structure and ground state.", "The magnetic order is undecided, since the lowest states are too close to rank with confidence.", "The gap depends on the order: in r²SCAN+rVV10 and on the same k-points, another state, with opposed spins and no net moment, has a gap that is 0.05 eV wider."]}, "run_times": {"this_property": ["HSE06 single point with band energies, 2 runs (12 atoms, 18 k-points, bands at 6 k-points, spin-polarised): 3.7 to 6.3 min each on 16 vCPUs.", "PBEsol+U single point, 2 runs (12 atoms, 12 k-points, spin-polarised): 27 s to 2.8 min each on 4 vCPUs (Intel Xeon).", "PBEsol+U search for the lowest filling of the orbitals (12 atoms, 12 k-points, spin-polarised, light settings): 3.1 min on 4 vCPUs (Intel Xeon).", "r²SCAN+rVV10 single point with independent-particle optics, 2 runs (12 atoms, 120 k-points, spin-polarised): 2.1 min (1 k-point for the optics, 32 empty bands) and 19 min (78 empty bands, k·p interpolation between the k-points) on 16 vCPUs (Intel Xeon).", "Together these used 8.8 vCPU-hours."]}}